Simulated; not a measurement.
{"formula": "LaMgPd2", "space_group": "Pmmn", "property": "orbital make-up of the electronic states", "method": {"name": "r²SCAN, with Löwdin's projections of the states", "program": "our DFT code", "known_error": "In our tests on 61 crystals, our DFT code and VASP agreed within 0.05 eV on a centre and 1 point on a share nine times in ten, but another choice of orbitals often changes a share by 10 to 60% of itself, and typically moves a centre by 0.1 eV, or by 0.3 for an early metal's d and 0.7 for a metal's p."}, "notes": ["Our DFT code projects the states on free atoms' orbitals, made orthogonal by Löwdin's method, and our own script averages over energy, so counts and shares are approximate.", "A shell's centre is the mean energy of the middle 80% of its filled states, over all its element's atoms, and its marks are the means around their 10% and 90% points. Its count includes its share of the bonds, so a formally empty shell has one too.", "Energies are from the Fermi level, and states are counted down to −12 eV, or −17 for La 5d. A shell may have gaps between its marks, so its centre is a mean and needn't be a level. Weight in a distant band can pull a mark far out, and the centre too.", "Densities of states are of both spins, and are converged to about 5%, except beside narrow peaks and in dips. Those at the Fermi level are averaged over about 0.1 eV, so beside a steep edge they take in its tail.", "The rest of the states lies in shells that aren't named, such as most elements' outer s, or in no orbital, as between the atoms. Most metals' empty p shells aren't projected on, so their neighbours' counts and shares take in part of that weight.", "The d shell of La is wide enough to take in part of the neighbours' states, so its weight in the filled states and at the Fermi level can be too high.", "The f shell of La is empty in the free atom, so its count is mixed in from other states, and its weight in the filled states and at the Fermi level depends much on the projection."], "caution": "The crystal's structure or ground state is in some doubt; see the notes after the results.", "values": {"filled_shells": {"La 5d": {"electrons_per_atom": 2.1, "centre_eV": -2.29, "lower_mark_eV": -4.4, "upper_mark_eV": -0.3}, "La 4f": {"electrons_per_atom": 0.2, "centre_eV": -2.29, "lower_mark_eV": -3.9, "upper_mark_eV": -0.3}, "Pd 4d": {"electrons_per_atom": 9.4, "centre_eV": -3.13, "lower_mark_eV": -4.1, "upper_mark_eV": -2.1}}, "states_at_the_fermi_level_per_eV_per_atom": 0.43, "mean_states_per_eV_per_atom_in_ranges_from_the_fermi_level": {"−1.5 to 0 eV": 0.43, "−0.3 to 0 eV": 0.39, "0 to 0.3 eV": 0.51, "0 to 1.5 eV": 0.68}, "shares_at_the_fermi_level_percent": {"La 5d": 45, "Pd 4d": 12, "La 4f": 4, "the rest": 39}, "states_at_the_fermi_level_per_eV_per_atom_of_its_element": {"La 5d": 0.77, "La 4f": 0.064, "Pd 4d": 0.11}}, "structure": {"origin_choice": 2, "cell": {"a": 4.537, "b": 6.956, "c": 5.54}, "sites": [["La", "2a", 0.25, 0.25, 0.1697], ["Mg", "2b", 0.25, 0.75, 0.3414], ["Pd", "4e", 0.25, 0.0426, 0.6649]], "relaxed_in": "r²SCAN", "starting_structure": "a calculated one from the Alexandria database"}, "ground_state": {"method": "r²SCAN", "program": "our DFT code", "energy_above_hull_meV_per_atom": 39, "magnetic_order": "none"}, "notes_on_the_results": {"notes": ["Within 1.5 eV of the Fermi level the density of states, per eV and atom and averaged over about 0.1 eV, is highest (0.82) at +0.70 eV. Within 1.5 eV of the Fermi level it is lowest (0.34) at −0.30 eV.", "The remaining notes are on the crystal's structure and ground state.", "Another structure of this formula, one from Alexandria in space group R-3m, lies 16 meV per atom below the crystal."]}, "run_times": {"this_property": ["Our DFT code, r²SCAN single point with density of states (8 atoms, 280 k-points, 1,800-point k-mesh for the density of states): 49 s on 16 vCPUs (Intel Xeon)."]}}